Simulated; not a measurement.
{"formula": "Y4Al5Si6", "space_group": "Cmc2_1", "property": "electric field gradients and quadrupole couplings", "method": {"name": "r²SCAN", "program": "dft", "known_error": "In our tests on 74 crystals, 83 quadrupole couplings of various elements lay typically 10% from the measured ones, and within 25% four times in five, though small ones can be far off."}, "notes": ["The gradients are for atoms at rest. Vzz is the tensor's principal value of largest size. A coupling is the size of eQVzz/h, for the isotope's tabulated quadrupole moment Q (Stone, IAEA, INDC(NDS)-0833, 2021). A site's number counts its element's sites in the structure's order."], "caution": "Some of these results are doubtful; see the notes after them.", "structure": {"cell": {"a": 4.148, "b": 18.884, "c": 15.138}, "sites": [["Y", "4a", 0, 0.0142, 0], ["Y", "4a", 0, 0.0374, 0.2678], ["Y", "4a", 0, 0.1661, 0.8099], ["Y", "4a", 0, 0.1809, 0.4466], ["Al", "4a", 0, 0.1491, 0.1274], ["Al", "4a", 0, 0.3037, 0.1207], ["Al", "4a", 0, 0.3413, 0.7805], ["Al", "4a", 0, 0.3566, 0.4777], ["Al", "4a", 0, 0.4419, 0.1848], ["Si", "4a", 0, 0.1121, 0.6213], ["Si", "4a", 0, 0.2151, 0.9913], ["Si", "4a", 0, 0.2278, 0.2595], ["Si", "4a", 0, 0.4296, 0.6296], ["Si", "4a", 0, 0.4279, 0.9057], ["Si", "4a", 0, 0.4459, 0.3539]], "relaxed_in": "r²SCAN", "starting_structure": "a calculated one from the Alexandria database"}, "values": {"sites": {"Y1": {"Vzz_1e21_V_per_m2": 0.91, "asymmetry": 0.23}, "Y2": {"Vzz_1e21_V_per_m2": 4.15, "asymmetry": 0.46}, "Y3": {"Vzz_1e21_V_per_m2": 0.75, "asymmetry": 0.53}, "Y4": {"Vzz_1e21_V_per_m2": 1.3, "asymmetry": 0.82}, "Al1": {"Vzz_1e21_V_per_m2": 1.99, "asymmetry": 0.83, "Vzz_axis": "along a", "isotope": "27Al", "quadrupole_coupling_size_MHz": 7.06, "highest_NQR_line_MHz": 1.92}, "Al2": {"Vzz_1e21_V_per_m2": -1.23, "asymmetry": 0.29, "Vzz_axis": "along c", "isotope": "27Al", "quadrupole_coupling_size_MHz": 4.37, "highest_NQR_line_MHz": 1.29}, "Al3": {"Vzz_1e21_V_per_m2": 1.89, "asymmetry": 0.22, "Vzz_axis": "at 88° to its shortest bond (to Si)", "isotope": "27Al", "quadrupole_coupling_size_MHz": 6.71, "highest_NQR_line_MHz": 1.99}, "Al4": {"Vzz_1e21_V_per_m2": 1.27, "asymmetry": 0.01, "Vzz_axis": "at 88° to its shortest bond (to Si)", "isotope": "27Al", "quadrupole_coupling_size_MHz": 4.51, "highest_NQR_line_MHz": 1.35}, "Al5": {"Vzz_1e21_V_per_m2": 1.73, "asymmetry": 0.44, "Vzz_axis": "at 85° to its shortest bond (to Si)", "isotope": "27Al", "quadrupole_coupling_size_MHz": 6.13, "highest_NQR_line_MHz": 1.77}, "Si1": {"Vzz_1e21_V_per_m2": -3.16, "asymmetry": 0.25}, "Si2": {"Vzz_1e21_V_per_m2": 2.11, "asymmetry": 0.55}, "Si3": {"Vzz_1e21_V_per_m2": 1.44, "asymmetry": 0.1}, "Si4": {"Vzz_1e21_V_per_m2": -0.73, "asymmetry": 0.34}, "Si5": {"Vzz_1e21_V_per_m2": -2.92, "asymmetry": 0.83}, "Si6": {"Vzz_1e21_V_per_m2": -2.57, "asymmetry": 0.24}}}, "ground_state": {"method": "r²SCAN", "program": "dft", "energy_above_hull_meV_per_atom": 84, "magnetic_order": "none"}, "notes_on_the_results": {"notes": ["By Löwdin's projections, Al1's p orbital along the axis of Vzz holds 0.60 electrons, and the two across it 0.70 each on average; Al3's p orbital along the axis of Vzz holds 0.67 electrons, and the two across it 0.71 each on average; Al5's p orbital along the axis of Vzz holds 0.66 electrons, and the two across it 0.71 each on average. These counts move charge from anions to cations, so they compare only between sites with like neighbours, and to about 0.03 electron. In our tests an imbalance of under 0.2 electron followed the gradient poorly.", "At Y1, Y2, Y3, Y4, Si1, Si2, Si3, Si4, Si5 and Si6, a coarser mesh of k-points may change the gradient by up to a quarter, or by 0.04 × 10²¹ V/m² where it is small.", "Where the asymmetry is near 1, Vzz's sign and axis say little."]}, "run_times": {"this_property": ["r²SCAN single point with electric field gradients, 2 runs (30 atoms): 27 s (120 k-points) and 42 s (180 k-points) on 16 vCPUs (Intel Xeon).", "r²SCAN single point (30 atoms, 160 k-points): 61 s on 16 vCPUs (Intel Xeon).", "Together these used 35 vCPU-minutes."]}}